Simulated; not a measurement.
{"formula": "CeN", "space_group": "Fm-3m", "property": "surface energy and work function", "of": {"face": "(1 0 0)", "termination": "CeN, with CeN at 2.54 Å beneath it as cut"}, "method": {"name": "r²SCAN on a slab", "program": "dft", "known_error": "In our r²SCAN tests on four faces of Fe and Ni, work functions were 0.25 to 1.0 eV too low, and Fe's mean surface energy matched measurement; other magnets' are untested."}, "notes": ["The slab was started in the crystal's magnetic order, and no other was tried at the face.", "Its f electrons can settle in other orbitals than the crystal's, which isn't checked directly. In our tests that moved a metal's surface energy by about 0.1 J/m², and made an oxide's far too high.", "The surface stress is rough: in our test on one face of a metal, it went from 0.8 to 1.9 N/m with the mesh and the thickness.", "The moments are sizes, for each element's outermost atoms, however deep those lie. Each is within a sphere whose radius is about 0.4 of its atom's shortest bond, so a change in that bond at the face changes the value by that alone.", "The cut breaks 31.0 Ce–Ce (3.59 Å) and 15.5 Ce–N (2.54 Å) bonds per nm², for the two new faces together.", "The slab is bare and stoichiometric. A learned potential (PET-OMat) chose its cut and starting positions, from which r²SCAN relaxed it. A reconstruction may have been missed, and no other thickness was tried.", "The remaining notes are on the crystal's structure and ground state.", "r²SCAN leaves the 4f electron of trivalent Ce at the Fermi level, which can make an insulator a metal. A partly filled 4f shell has several states in r²SCAN, and a calculation can end in one that is up to 0.1 eV per atom above the lowest.", "r²SCAN can give a metal moments that are too large, or that the real one lacks, and can choose the wrong order."], "caution": "Some of these results are doubtful; see the notes after them.", "structure": {"cell": {"a": 5.08}, "sites": [["Ce", "4a", 0, 0, 0], ["N", "4b", 0.5, 0.5, 0.5]], "relaxed_in": "r²SCAN", "starting_structure": "a measured one from the Crystallography Open Database", "slab": {"atoms": 12, "thickness_A": 15.2, "surface_cell": {"a": 3.59, "b": 3.59, "gamma": 90.0}}}, "values": {"surface_energy_J_per_m2": 0.9, "work_function_eV": 1.48, "tensile_surface_stress_averaged_over_directions_N_per_m": 1.2, "outer_atoms_move_out_from_slab_middle_A": {"Ce": -0.03, "N": -0.17}, "moment_within_spheres_of_topmost_atoms_μB": {"Ce": 0.78}, "their_moment_within_spheres_in_the_crystal_μB": {"Ce": 0.6}}, "ground_state": {"method": "r²SCAN", "program": "dft", "energy_above_hull_meV_per_atom": 0, "magnetic_order": "ferromagnetic", "kind_of_order_is_decided_in_this_method": false}, "notes_on_the_results": {"notes": ["Those differ slightly, which adds to the error of any difference between the runs, and can by itself fail a check.", "The remaining notes are on the crystal's structure and ground state.", "The magnetic order is undecided, since the lowest states are too close to rank with confidence."]}, "run_times": {"this_property": ["The learned potential PET-OMat, first guess at the structure, which DFT may not use (2 atoms): 11 s on 4 vCPUs (AMD EPYC).", "The learned potential PET-OMat, screening and relaxations of candidate slabs, 3 runs (at most 96 atoms): from 17 s (1 face) to 34 s (7 faces) on 16 vCPUs (AMD EPYC), summing to 68 s.", "r²SCAN relaxation in a fixed cell (12 atoms, 121 k-points, spin-polarised, cell with vacuum, 4 steps): 34 s on 4 vCPUs (Intel Xeon 6975P-C).", "r²SCAN relaxation in a fixed cell, 5 runs (spin-polarised, cell with vacuum): from 42 s (10 atoms, 121 k-points, 5 steps) to 3.2 min (28 atoms, 48 k-points, 6 steps) on 16 vCPUs (Intel Xeon), summing to 10 min.", "r²SCAN single point (12 atoms, 256 k-points, spin-polarised, cell with vacuum): 6.2 min on 4 vCPUs (Intel Xeon Platinum 8488C).", "r²SCAN single point, 4 runs (spin-polarised): from 53 s (2 atoms, 6,656 k-points) to 3.7 min (4 atoms, 3,256 k-points) on 4 vCPUs (Intel Xeon), summing to 8.6 min.", "r²SCAN single point, 6 runs (spin-polarised): from 40 s (10 atoms, 256 k-points, cell with vacuum) to 5.3 min (20 atoms, 144 k-points, cell with vacuum) on 16 vCPUs (Intel Xeon), summing to 13 min.", "Together these used 7.4 vCPU-hours.", "These runs were for 6 cuts of its faces together."]}}